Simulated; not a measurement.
{"formula": "K3Pb2Cl8", "space_group": "P-1", "property": "magnetic ground state among collinear orders", "method": {"name": "r²SCAN+rVV10", "program": "dft", "known_error": "On insulators without a U in our tests, it told rightly whether a magnet has a net moment or is an antiferromagnet in 124 of 135, missed measured ordered moments by 0.4 μB on average, and gave an order to 9 of 22 that really have none. Its competing phases and elements may have used one too. Put on one zero, their energies agreed within 0.13 meV per atom in nine of ten, but about one magnetic run in fifty ended in another state."}, "notes": ["The moments are spins alone, and a site's is that within a sphere whose radius is about 0.4 of its atom's shortest bond.", "A label such as Pb1 counts that element's sites, in the structure's order.", "The values with spin–orbit coupling rest on a further run, with no atom moved and the spins started along c. All the others leave it out."], "caution": "Some of these results are doubtful; see the notes after them.", "values": {"magnetic_order": "antiferromagnetic", "kind_of_order_is_decided_in_this_method": false, "net_moment_μB_per_formula_unit": 0.0, "site_moments_μB": {"Pb1": [0.18, -0.18], "Cl1": [0.13, -0.13], "Cl2": [0.08, -0.08], "Cl3": [0.12, -0.12]}, "with_spin_orbit": {"sizes_of_spin_moments_μB": {"Pb": {"from": 0.0, "to": 0.19}}}, "without_it_on_the_same_k_points": {"sizes_of_spin_moments_μB": {"Pb": {"from": 0.0, "to": 0.18}}}, "list_of_orders": [{"order": "the ground state's order (spins opposed in all of the Pb1–Pb1 pairs at 8.51 Å, all at 8.68 Å and all at 8.82 Å)", "energy_meV_per_magnetic_atom": -0.8}, {"order": "spins opposed in all of the Pb1–Pb1 pairs at 8.51 Å, none at 8.68 Å and all at 8.82 Å", "energy_meV_per_magnetic_atom": -0.8}, {"order": "spins opposed in none of the Pb1–Pb1 pairs at 8.51 Å, all at 8.68 Å and all at 8.82 Å", "energy_meV_per_magnetic_atom": -0.7}, {"order": "spins opposed in all of the Pb1–Pb1 pairs at 8.51 Å, none at 8.68 Å and none at 8.82 Å", "energy_meV_per_magnetic_atom": -0.7}, {"order": "parallel spins", "energy_meV_per_magnetic_atom": 0}]}, "structure": {"cell": {"a": 8.508, "b": 8.82, "c": 8.733, "alpha": 60.51, "beta": 60.46, "gamma": 62.06}, "sites": [["K", "1a", 0, 0, 0], ["K", "1d", 0.5, 0, 0], ["K", "1g", 0, 0.5, 0.5], ["Pb", "1c", 0, 0.5, 0], ["Pb", "1e", 0.5, 0.5, 0], ["Cl", "2i", 0.2159, 0.2877, 0.785], ["Cl", "2i", 0.231, 0.2845, 0.2174], ["Cl", "2i", 0.2358, 0.7115, 0.7896], ["Cl", "2i", 0.2689, 0.7325, 0.2156]], "relaxed_in": "r²SCAN+rVV10", "starting_structure": "a calculated one from the Materials Project"}, "ground_state": {"method": "r²SCAN+rVV10", "program": "dft", "energy_above_hull_meV_per_atom": 107}, "notes_on_the_results": {"notes": ["By their coarse meshes of k-points, the list's energies can be several meV off.", "The magnetic order is undecided, since the lowest states are too close to rank with confidence. One of them has a net moment of 1.0 μB per formula unit, and the values are for another. Spins are parallel out to 3.84 Å, and opposed in all of the Cl1–Cl3 pairs at 4.88 Å and in all at 4.99 Å. With its spins parallel, the net moment is 1.00 μB per formula unit, which counts the spin outside the spheres too. The spins lie 8.5 Å or more apart and hardly couple, so they would be paramagnetic at all but the lowest temperatures.", "This is the lowest state found from nine collinear starts. The list's distances and energies, per magnetic atom, are from rougher runs with fewer k-points, on the structure relaxed from parallel spins. With the full k-points, and relaxed only where that promised a gain, this state lies 0.8 meV per magnetic atom below parallel spins. Relaxing this order promised next to no gain, so its structure is the one to which the parallel start relaxed. The gap depends on the order: in r²SCAN+rVV10 and on the same k-points, another state, with a net moment of 1.0 μB per formula unit, has a gap that is 0.14 eV narrower. The list leaves out further states, from −0.6 up. The atoms that count as magnetic here are half of the Pb and half of the Cl.", "In r²SCAN+rVV10, a gap as narrow as this crystal's is often half the real one, or less.", "By the formula's charges, its Pb has a partly filled s shell, so in the real crystal those ions may split into two valences, and have no moments. In our tests the lowest forms of BaBiO₃, SrBiO₃ and BiO₂ had two Bi sites and no moments."]}}